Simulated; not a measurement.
{"formula": "Sr2AuAl4Si3", "space_group": "P-4m2", "property": "plasma frequency and Fermi velocity", "method": {"name": "r²SCAN", "program": "The DFT code and BoltzTraP2 26.3.1", "known_error": "In our tests on 28 metals, its plasma frequencies missed the measured ones by 13% in the median and were mostly too high, most of all in the magnets Fe and FeSn, at 1.7 and 2.6 times the measured."}, "notes": ["BoltzTraP2 interpolated the bands from 4389 irreducible k-points. The sums over the Fermi surface are at 300 K, without spin–orbit coupling. The plasma frequency is Drude's, unscreened. All electrons are taken to have one mean free path λ, which isn't calculated. Correlations that make electrons heavier are left out."], "structure": {"cell": {"a": 4.496, "c": 10.246}, "sites": [["Sr", "2g", 0, 0.5, 0.2428], ["Au", "1a", 0, 0, 0], ["Al", "1c", 0.5, 0.5, 0.5], ["Al", "1d", 0, 0, 0.5], ["Al", "2g", 0, 0.5, 0.8767], ["Si", "1b", 0.5, 0.5, 0], ["Si", "2g", 0, 0.5, 0.6256]], "relaxed_in": "r²SCAN", "starting_structure": "a calculated one from the Alexandria database"}, "values": {"plasma_frequency_eV": 4.28, "rms_fermi_velocity_1e5_m_per_s": 7.39, "resistivity_times_mean_free_path_1e-16_ohm_m2": 22.4, "lowest_plasma_frequency_eV": 1.19, "highest_plasma_frequency_eV": 5.17, "resistivity_times_mean_free_path_along_best_axis_1e-16_ohm_m2": 15.5, "resistivity_times_mean_free_path_along_worst_axis_1e-16_ohm_m2": 182}, "ground_state": {"method": "r²SCAN", "program": "dft", "energy_above_hull_meV_per_atom": 111, "magnetic_order": "none"}, "notes_on_the_results": {"notes": ["The plasma frequency is 5.17 eV in the ab plane and 1.19 along c, with a root mean square of 4.28. On their own k-mesh, these sums have 0.27 states per eV and atom at the Fermi level.", "The resistivity times λ is 15.5 × 10⁻¹⁶ Ω m² in the ab plane and 182 along c, with a harmonic mean of 22.4."]}, "run_times": {"this_property": ["r²SCAN single point with band energies (10 atoms, 216 k-points, bands at 50 k-points): 28 s on 4 vCPUs (Intel Xeon).", "r²SCAN single point with band energies, 12 runs (10 atoms, 216 k-points): from 9 s (bands at 105 k-points) to 95 s (bands at 1,650 k-points) on 16 vCPUs, summing to 6.3 min.", "BoltzTraP2, band interpolation and Boltzmann transport, 5 runs (10 atoms, 5 bands): from 4 s (50 irreducible k-points) to 31 s (1,650 irreducible k-points) on 4 vCPUs (AMD EPYC), summing to 56 s.", "BoltzTraP2, band interpolation and Boltzmann transport (10 atoms, 5 bands, 4,389 irreducible k-points): 1.9 min on 32 vCPUs (AMD EPYC).", "Together these used 2.8 vCPU-hours."]}}